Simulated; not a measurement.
{"formula": "SrCeMoN4", "space_group": "P2_1/m", "property": "band gap", "method": {"name": "HSE06, without phonons or spin–orbit coupling, but for the values that name the coupling", "program": "dft", "known_error": "In our three tests on gaps that end in an empty f level, HSE06 without spin–orbit coupling lay 0 to 1.1 eV above the measured optical gap."}, "notes": ["HSE06's band edges were sought on its k-mesh, at points where the ground state's bands lie at or near their edges, and where its own levels pointed to a narrower gap. So a place that symmetry doesn't fix is usually taken from those bands, and is only rough.", "Coordinates of k are in the reciprocal axes of the conventional cell."], "structure": {"cell": {"a": 6.028, "b": 5.894, "c": 7.053, "beta": 107.5}, "sites": [["Sr", "2e", 0.213, 0.25, 0.4295], ["Ce", "2e", 0.2963, 0.25, 0.9541], ["Mo", "2e", 0.7556, 0.25, 0.8203], ["N", "2e", 0.9561, 0.25, 0.0685], ["N", "2e", 0.9619, 0.25, 0.6715], ["N", "4f", 0.4511, 0.5068, 0.2083]], "relaxed_in": "r²SCAN", "starting_structure": "a calculated one from the Alexandria database"}, "values": {"band_gap_eV": 2.27, "gap_type": "direct", "valence_top_at": "near k = (0.47, 0, −0.14)", "conduction_bottom_at": "near k = (0.47, 0, −0.14)", "least_direct_gap_eV": 2.27, "band_gap_with_spin_orbit_eV": 2.21}, "ground_state": {"method": "r²SCAN", "program": "dft", "energy_above_hull_meV_per_atom": 76, "band_gap_eV": 1.3, "magnetic_order": "none"}, "notes_on_the_results": {"notes": ["The gap with spin–orbit coupling is HSE06's, less the 0.06 eV that the coupling takes from the gap in r²SCAN on this structure."]}, "run_times": {"this_property": ["HSE06 single point with band energies (14 atoms, 80 k-points, bands at 7 k-points): 5.0 min on 16 vCPUs (Intel Xeon).", "r²SCAN+SOC single point with band energies (14 atoms, 40 k-points, with a search for the band edges over many further k-points): 21 s on 16 vCPUs (Intel Xeon).", "Together these used 85 vCPU-minutes.", "Of these, the runs added for a study of the band edges with spin–orbit coupling (methods run: r²SCAN+SOC) used 5.6 vCPU-minutes.", "A calculation may also rest on runs that weren't added for it."]}}